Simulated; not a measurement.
{"formula": "AlOCl", "space_group": "Pmmn", "property": "the cohesive energy", "method": {"name": "diffusion Monte Carlo on cohesion, starting from the crystal as relaxed in r²SCAN+rVV10", "program": "QMCPACK 4.4.0; Quantum ESPRESSO 7.5", "as_run": ["QMCPACK calculated the energy by diffusion Monte Carlo, with the nodes of LDA's orbitals, for the structure that r²SCAN+rVV10 relaxed, and moved no atom."], "by_quantity": ["cohesive energy: diffusion Monte Carlo"], "in_general": "Fixed-node diffusion Monte Carlo on LDA's orbitals with ccECP pseudopotentials, extrapolated from two supercells and two time steps, without vibrations or spin–orbit coupling. In our tests this set-up missed twelve simple crystals' measurements without zero-point energy (Goldzak et al., 2022) by 0.05 eV per atom on average and 0.12 at most. r²SCAN's average was 0.06. This set-up missed some compounds of Ti or later groups' metals by up to 0.8. Quantum ESPRESSO gives the crystal's orbitals and size corrections, and QMCPACK its energy. The free atoms are QMCPACK's on PySCF's orbitals, or PySCF's alone for H, Li, Be, Na and Mg. Our own scripts extrapolate the energies.", "caveats": ["The error is that of the walks' statistics and of the extrapolation from two supercells to an endless crystal, with an allowance for the fixed nodes and the pseudopotentials. That allowance, 0.06 eV per atom, mostly cancels between two forms of one formula. But a run scatters by about 0.02, or about its statistical error where that is larger, and such scatter doesn't cancel."]}, "notes": ["QMCPACK calculated the energy by diffusion Monte Carlo, with the nodes of LDA's orbitals, for the structure that r²SCAN+rVV10 relaxed, and moved no atom.", "The error is that of the walks' statistics and of the extrapolation from two supercells to an endless crystal, with an allowance for the fixed nodes and the pseudopotentials. That allowance, 0.06 eV per atom, mostly cancels between two forms of one formula. But a run scatters by about 0.02, or about its statistical error where that is larger, and such scatter doesn't cancel. The statistical error is a chosen aim, which longer walks would lower."], "structure": {"origin_choice": 2, "cell": {"a": 3.142, "b": 3.612, "c": 7.787}, "sites": [["Al", "2a", 0.25, 0.25, 0.1056], ["O", "2b", 0.25, 0.75, 0.0496], ["Cl", "2b", 0.25, 0.75, 0.6797]], "relaxed_in": "r²SCAN+rVV10", "starting_structure": "a calculated one from the Materials Project"}, "values": {"cohesive_energy_by_diffusion_Monte_Carlo_in_eV_per_atom": 5.21, "correction_by_diffusion_Monte_Carlo_to_the_cohesive_energy_in_eV_per_atom": -0.12}, "notes_on_the_results": {"notes": ["Cohesive energy by diffusion Monte Carlo: 5.21 ± 0.08 eV per atom, from free atoms with the same pseudopotentials, without zero-point motion.", "r²SCAN+rVV10 itself gives 5.33 eV per atom, so the correction by diffusion Monte Carlo is −0.12 ± 0.08.", "The walks were in supercells of 12 and 48 atoms at a time step of 0.025 Ha⁻¹, and in the smaller at 0.05 too. Their cohesive energies were first corrected in LDA, by −0.139 and −0.004 eV per atom for their k-points, and by −0.536 and −0.134 for their size, after Kwee, Zhang and Krakauer (2008). The extrapolation to an endless crystal then changes the larger's by +0.042, and that to no time step by −0.045. The walks' statistics alone give an error of 0.018. In our tests this set-up bound four binary compounds of Mg or Al too weakly, by 0.05 to 0.12 eV per atom, so the cohesive energy of AlOCl may be too low by about that much."], "on_the_method": {"caveats": ["The walks' statistics alone give an error of 0.018. In our tests this set-up bound four binary compounds of Mg or Al too weakly, by 0.05 to 0.12 eV per atom, so the cohesive energy of AlOCl may be too low by about that much."], "uncertainty_of_the_calculation": {"cohesive energy": "0.08 eV per atom"}}}, "run_times": {"this_calculation": ["Quantum ESPRESSO, LDA ground states without and with the KZK finite-size correction (6 atoms, 144 k-points, 420 Ry cutoff): 2.8 min on 16 vCPUs (Intel Xeon)."]}}